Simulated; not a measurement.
{"formula": "ScCu3Al2", "space_group": "P6_3/mmc", "property": "Bader charges", "method": {"name": "r²SCAN, with Bader's analysis of the density", "program": "our DFT code", "known_error": "In our tests on over 100 crystals, our DFT code's and VASP's mean charges of an element differed by 0.01 e in the median, and by about 0.3 e at most, in perchlorates, where our DFT code's match a calculation with all the electrons."}, "notes": ["Sites are numbered by element in the order of the structure's list, and are given only where an element's atoms differ by 0.05 e or more.", "A Bader charge is not an oxidation state: in a salt it's usually smaller, and in an alloy it also counts how the atoms share the space.", "Our own script averages the atoms' charges, and gives any maximum of the density on a bond between two like atoms of a non-metal or metalloid to those atoms.", "Electrons between the atoms, as in an electride, count as an atom's unless the density has a maximum there."], "structure": {"cell": {"a": 4.14, "c": 11.716}, "sites": [["Sc", "2b", 0, 0, 0.25], ["Cu", "2a", 0, 0, 0], ["Cu", "4f", "1/3", "2/3", 0.1387], ["Al", "4f", "1/3", "2/3", 0.5776]], "relaxed_in": "r²SCAN", "starting_structure": "a calculated one from the Alexandria database"}, "values": {"mean_charges_e": {"Sc": 1.57, "Cu": -1.39, "Al": 1.3}, "charges_of_unlike_sites_e": {"Cu1": -1.13, "Cu2": -1.52}, "mean_basin_volumes_Å3": {"Sc": 11.0, "Cu": 18.8, "Al": 9.7}}, "ground_state": {"method": "r²SCAN", "program": "our DFT code", "energy_above_hull_meV_per_atom": 36, "magnetic_order": "none"}, "run_times": {"this_property": ["Our DFT code, r²SCAN single point with Bader charges (12 atoms, 720 k-points): 49 s on 4 vCPUs (AMD EPYC)."]}}